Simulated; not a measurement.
{"material": "I4/mmm In(101) on Fd-3m SrPd₂(111)", "family": "joints between two conductors", "design": {"substrate": "SrPd2", "film": "In", "fit": 1}, "method": "One abrupt interface between two stoichiometric slabs in vacuum, at 0 K, with the film strained to the substrate. Indices are on the axes of each space group's standard setting. Each crystal was relaxed beforehand in r²SCAN+rVV10 in VASP. The learned potential PET-MAD ranked its faces and endings, and with D3 chose the arrangement, and but for magnetic metals and some other magnets set the film's thinning and inner displacements and each slab's far face, which DFT holds as they are. r²SCAN+rVV10 in our DFT code (PAW, 480 eV, dipole correction) relaxed up to 6 Å on each side of the interface, and the same atoms of each slab alone, for up to three pairs of endings. The values are those of the pair with the highest work of separation less the cost of its two cuts, which is the potential's less what the bare slabs gain in DFT.", "check_against_measurements": {"summary": "The works were compared with published values for 30 pairs. The 6 pairs of solid elements, whose values rest on estimated surface energies, were 0.27 J/m² off (root mean square), but the 24 of a metal on a carbide, nitride or boride, mostly measured as liquid drops and then raised by 28% (the median by which the solid metals' calculated surface energies exceed their liquids' measured surface tensions), were 1.3 J/m² too high on average, and their differences hardly beat predicting none (1.15 against 1.26 J/m²). The work functions of 41 faces, nearly all of elements, were 0.31 eV off, and 0.11 eV too low on average. Works between other compounds, and the distance, are unchecked. About a fifth of the library was added after this comparison: most of its magnets, ordered alloys and semimetals, every crystal of over 24 atoms, and those with Pr, Nd or a noble gas.", "properties": {"work of separation": {"bar": "missed, with an error in a change of 1.18 J/m², against a bar of 0.45 and 1.44 for predicting no change", "least_change_taken_as_resolved": "1.45 J/m²"}, "contact potential": {"bar": "missed, with an error in a change of 0.41 eV, against a bar of 0.30 and 0.82 for predicting no change", "least_change_taken_as_resolved": "0.45 eV"}}}, "warnings": ["Nothing tests how far the two crystals would react in time, or whether this interface could be grown. Other faces, endings or oxygen contents can give very different values."], "caution": "Some of these results are doubtful; see the notes after them.", "substrate": {"formula": "SrPd2", "space_group": "Fd-3m", "face": "(111)", "cells_in_the_ending": 1, "outer_planes_before_relaxing": "Pd, Sr at 0.6 Å, Pd₃ at 2.3 Å", "on_the_relaxed_bare_face": "each element's outermost atom lies at a depth of 0.0 Å for Pd and 0.2 Å for Sr", "bare_work_function_eV": 2.9}, "film": {"formula": "In", "space_group": "I4/mmm", "face": "(101)", "cells_in_the_ending": 1, "outer_planes_before_relaxing": "In, In at 2.7 Å", "note": "The lattice lengths are the unstrained crystal's, and the bare levels the strained film's.", "bare_work_function_eV": 3.96}, "fit": "3 cells of In(101) on 1 of SrPd₂(111), with [13-1] along [10-1], in 26.6 Å² and 33 atoms; the film is strained by −3.3% and −3.9% in the plane and +5.7% along its normal", "values": {"work_of_separation_J_per_m2": 1.73, "shortest_distance_across_A": 2.78, "contact_potential_eV": 1.06}, "standard_errors": {}, "definitions": {"work_of_separation_J_per_m2": "The energy to part the interface into two relaxed slabs, with the film still strained.", "shortest_distance_across_A": "The shortest distance between an atom of the substrate and one of the film.", "contact_potential_eV": "The film's work function less the substrate's, on the bare faces that join."}, "search": ["the learned potential PET-MAD, with D3's dispersion, relaxed 32 placings of 2 pairs of endings, and has a work of separation of 1.76 J/m² for this one", "SrPd₂ ends, before relaxing and in one cell of its face, in Pd, Sr at 0.6 Å, Pd₃ at 2.3 Å"], "other_endings": ["in the same DFT with SrPd₂ ending in Sr, Pd₃ at 1.7 Å, which ranks 0.12 J/m² behind: contact potential +1.88 eV and work of separation 1.61 J/m², with a bare work function of 2.08 eV for SrPd₂ and In–Pd nearest across (its joined cell's furthest atom, of In, moved 2.38 Å; less sure, for a rearranged joined cell and a slab that may have changed form)"], "bonding": "shortest distance across 2.78 Å (In–Pd, the film's atom first); contacts within 1.17 times their covalent radii and 0.7 Å of both atoms' shortest: In–Pd 11.3 per nm² at 2.78–2.79 Å, In–Sr 11.3 per nm² at 3.35–3.36 Å", "structure": {"cell_A": [[5.539, 0.0, 0.0], [-2.77, 4.797, 0.0], [0.0, 0.0, 40.32]], "symbols": "Sr Pd Pd Pd Sr Pd Sr Pd Pd Pd Sr Pd Sr Pd Pd Pd Sr Pd In In In In In In In In In In In In In In In", "substrate_atoms": 18, "positions_from_the_learned_potential_A": [[0.0, 3.2, 7.11], [4.16, 0.8, 8.72], [1.37, 0.79, 8.72], [2.77, 3.21, 8.72], [-0.0, 3.2, 10.45], [2.77, 1.6, 10.97], [2.77, 4.8, 11.54], [1.38, 2.4, 13.22], [-1.38, 2.4, 13.22], [2.77, 0.0, 13.22], [0.0, 0.0, 14.94], [0.0, 3.2, 15.47], [2.77, 1.6, 16.01], [-1.38, 4.0, 17.71], [1.39, 4.0, 17.7], [0.01, 1.6, 17.71], [2.78, 1.6, 19.33], [-2.76, 4.79, 20.0], [3.78, 0.06, 33.21], [1.93, 0.07, 30.41], [0.07, 3.29, 27.59], [3.7, 0.07, 24.79], [-0.82, 1.61, 22.06], [1.02, 1.66, 33.21], [-0.84, 1.66, 30.41], [0.07, 0.09, 27.59], [0.94, 1.65, 24.78], [1.8, 3.26, 22.06], [-1.75, 3.26, 33.21], [1.93, 3.26, 30.41], [2.84, 1.69, 27.59], [-1.84, 3.26, 24.79], [-0.93, 4.7, 22.05]], "relaxed_positions_A": [[0.0, 3.2, 7.11], [4.16, 0.8, 8.72], [1.37, 0.79, 8.72], [2.77, 3.21, 8.72], [-0.0, 3.2, 10.45], [2.77, 1.6, 10.97], [2.77, 4.8, 11.54], [1.38, 2.4, 13.22], [-1.38, 2.4, 13.22], [2.77, 0.0, 13.22], [0.0, 0.0, 14.96], [0.0, 3.2, 15.46], [2.77, 1.6, 16.03], [-1.38, 4.0, 17.71], [1.38, 4.01, 17.71], [0.01, 1.61, 17.71], [2.78, 1.61, 19.36], [-2.75, 4.81, 19.98], [3.73, -0.08, 33.33], [1.87, -0.07, 30.53], [0.01, 3.15, 27.71], [3.69, 0.04, 24.87], [-0.79, 1.65, 22.08], [0.96, 1.52, 33.33], [-0.9, 1.53, 30.53], [0.01, -0.04, 27.71], [0.93, 1.64, 24.86], [1.82, 3.3, 22.1], [-1.81, 3.12, 33.33], [1.87, 3.13, 30.53], [2.78, 1.55, 27.71], [-1.85, 3.24, 24.84], [-0.93, 4.73, 22.1]], "largest_force_eV_per_A": 0.01}, "notes_on_the_results": {"warnings": ["The calculated cell of In differs in shape from its measured one by over 5%, so the fit and the strains may not be the real crystal's."]}, "run_times": ["structure search with the learned potential PET-MAD and D3 (33 atoms): 89 s on 16 vCPUs (AMD EPYC).", "r²SCAN+rVV10 relaxation of a slab in our DFT code, 3 runs (18 to 33 atoms): 84 to 317 s each on 16 vCPUs (AMD EPYC).", "r²SCAN+rVV10 single point of a slab in our DFT code, 3 runs (18 to 33 atoms): 55 to 175 s each on 16 vCPUs (AMD EPYC).", "r²SCAN+rVV10 relaxation of a slab in our DFT code, 2 runs (15 to 33 atoms): 20 to 57 s each on 16 vCPUs (AMD EPYC).", "r²SCAN+rVV10 single point of a slab in our DFT code, 2 runs (15 to 33 atoms): 18 to 77 s each on 16 vCPUs (AMD EPYC, Intel Xeon)."]}